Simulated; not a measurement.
{"formula": "KNaBeH4", "space_group": "P6_3", "property": "electric field gradients and quadrupole couplings", "method": {"name": "r²SCAN", "program": "dft", "known_error": "In our tests on 74 crystals, 83 quadrupole couplings of various elements lay typically 10% from the measured ones, and within 25% four times in five, though small ones can be far off."}, "notes": ["The gradients are for atoms at rest. Vzz is the tensor's principal value of largest size. A coupling is the size of eQVzz/h, for the isotope's tabulated quadrupole moment Q (Stone, IAEA, INDC(NDS)-0833, 2021). A site's number counts its element's sites in the structure's order.", "Our tests had no ²H.", "The remaining notes are on the crystal's structure and ground state.", "The gap in r²SCAN is typically 20 to 30% too narrow, by our tests."], "values": {"sites": {"K": {"Vzz_1e21_V_per_m2": -1.69, "asymmetry": 0.0, "isotope": "39K", "quadrupole_coupling_size_MHz": 2.47, "highest_NQR_line_MHz": 1.23}, "Na": {"Vzz_1e21_V_per_m2": 0.99, "asymmetry": 0.0, "Vzz_axis": "along c (towards a neighbouring H)", "isotope": "23Na", "quadrupole_coupling_size_MHz": 2.48, "highest_NQR_line_MHz": 1.24}, "Be": {"Vzz_1e21_V_per_m2": 0.103, "asymmetry": 0.0, "isotope": "9Be", "quadrupole_coupling_size_MHz": 0.131, "highest_NQR_line_MHz": 0.066}, "H1": {"Vzz_1e21_V_per_m2": 0.94, "asymmetry": 0.0, "isotope": "2H", "quadrupole_coupling_size_MHz": 0.065, "highest_NQR_line_MHz": 0.049}, "H2": {"Vzz_1e21_V_per_m2": 0.84, "asymmetry": 0.1, "isotope": "2H", "quadrupole_coupling_size_MHz": 0.058, "highest_NQR_line_MHz": 0.045}}}, "structure": {"cell": {"a": 5.089, "c": 8.713}, "sites": [["K", "2a", 0, 0, 0], ["Na", "2b", "1/3", "2/3", 0.2241], ["Be", "2b", "1/3", "2/3", 0.8045], ["H", "2b", "1/3", "2/3", 0.9718], ["H", "6c", 0.1185, 0.7511, 0.7514]], "relaxed_in": "r²SCAN", "starting_structure": "a calculated one, made by putting other elements into a structure from the Materials Project or the Crystallography Open Database and relaxing it with the learned potential PET-OMat"}, "ground_state": {"method": "r²SCAN", "program": "dft", "energy_above_hull_meV_per_atom": 29, "magnetic_order": "none"}, "run_times": {"this_property": ["r²SCAN single point with electric field gradients (14 atoms, 320 k-points): 7 s on 4 vCPUs (Intel Xeon)."]}}